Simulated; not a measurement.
{"formula": "Cs2YbBrCl3", "space_group": "I4mm", "property": "spin–orbit splittings at the band edges", "method": {"name": "r²SCAN with spin–orbit coupling", "program": "dft", "known_error": "In our tests on 11 semiconductors with no atom heavier than tellurium, r²SCAN's split-off energies were typically 5% under the measured ones (in Carrier and Wei, arXiv:cond-mat/0403409), while its gaps are usually too narrow, and its spin splittings have had only one test against measurement (Sakano et al., arXiv:1205.3005)."}, "notes": ["The bands, and so the gap, were made self-consistent with spin–orbit coupling, with no atom moved.", "The remaining notes are on the crystal's structure and ground state.", "r²SCAN binds trivalent Yb too weakly, by about 0.6 eV for each Yb atom beyond its usual error, and divalent YbCl₂ by 0.4, in our tests against measurement.", "r²SCAN puts ytterbium's filled 4f states too high, so the real gap may be much wider than r²SCAN's.", "With spin–orbit coupling a gap in r²SCAN+rVV10 is usually too narrow, so it needn't be nearer the real one than the gap without."], "structure": {"cell": {"a": 5.339, "c": 17.509}, "sites": [["Cs", "2a", 0, 0, 0], ["Cs", "2a", 0, 0, 0.2816], ["Yb", "2a", 0, 0, 0.6343], ["Br", "2a", 0, 0, 0.7998], ["Cl", "2a", 0, 0, 0.4804], ["Cl", "4b", 0, 0.5, 0.1381]], "relaxed_in": "r²SCAN+rVV10", "starting_structure": "a calculated one from the Open Quantum Materials Database"}, "values": {"r²SCAN_gap_without_the_coupling_eV": 0.9, "r²SCAN_gap_with_the_coupling_eV": 0.38, "valence_top_at": "Γ", "conduction_bottom_at": "Γ", "valence_spin_splitting_meV": 0, "valence_spin_splitting_coefficient_α_eV_Å": "under 0.05", "conduction_spin_splitting_meV": 0, "conduction_spin_splitting_coefficient_α_eV_Å": "under 0.05"}, "ground_state": {"method": "r²SCAN+rVV10", "program": "dft", "energy_above_hull_meV_per_atom": 10, "magnetic_order": "none"}, "notes_on_the_results": {"notes": ["Without the coupling, neither edge is a threefold level that lies clear of the other bands, so no split-off energy is given.", "Spins at the valence edge: the band's two branches lie within 1 meV of each other. Near Γ they have no splitting that is linear in k, or one with a coefficient under 0.05 eV Å. The fit gives about 0.014, which is too small to be resolved here.", "Spins at the conduction edge: the band's two branches lie within 1 meV of each other. Near Γ they have no splitting that is linear in k, or one with a coefficient under 0.05 eV Å."]}, "run_times": {"this_property": ["r²SCAN single point, 2 runs (7 atoms): 8 s (36 k-points) and 12 s (147 k-points) on 4 vCPUs (Intel Xeon).", "r²SCAN single point with band energies, 2 runs (7 atoms, 100 k-points): 17 s (bands at 3 k-points) and 28 s (bands at 60 k-points) on 4 vCPUs (Intel Xeon).", "r²SCAN+SOC single point with band energies (7 atoms, 75 k-points, with a search for the band edges over many further k-points): 28 s on 16 vCPUs (Intel Xeon).", "Together these used 12 vCPU-minutes."]}}